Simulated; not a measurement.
{"formula": "MgTi5Pd6", "space_group": "Immm", "property": "altermagnetism and spin splitting", "method": {"name": "r²SCAN", "program": "dft", "known_error": "Its classing of a given order agreed with a second analysis for all 137 antiferromagnets in our tests, so it is as sure as the calculated order and structure."}, "notes": ["The remaining notes are on the crystal's structure and ground state.", "r²SCAN can give a metal moments that are too large, or that the real one lacks, and can choose the wrong order."], "values": {"is_altermagnet": false, "largest_spin_moment_within_a_sphere_μB": 0.8}, "structure": {"cell": {"a": 4.115, "b": 7.384, "c": 12.249}, "sites": [["Mg", "2a", 0, 0, 0], ["Ti", "2d", 0.5, 0, 0.5], ["Ti", "4i", 0, 0, 0.3435], ["Ti", "4j", 0.5, 0, 0.1805], ["Pd", "4h", 0, 0.2664, 0.5], ["Pd", "8l", 0, 0.2414, 0.168]], "relaxed_in": "r²SCAN", "starting_structure": "a calculated one from the Alexandria database"}, "ground_state": {"method": "r²SCAN", "program": "dft", "energy_above_hull_meV_per_atom": 30, "magnetic_order": "antiferromagnetic"}, "notes_on_the_results": {"notes": ["In the calculated order, spins are parallel out to 2.87 Å, and opposed in all of the Ti2–Ti3 pairs at 3.70 Å and in none of the Ti2–Ti2 pairs at 3.83 Å. An element's sites are numbered as they come in the structure. The real crystal's pattern can be another.", "It isn't an altermagnet, since a translation takes one spin's atoms to the other's, which makes the two spins' bands the same at every k-point. None of the orders that were searched is one."]}}